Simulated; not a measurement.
{"formula": "Ti2W4Al3C3", "space_group": "C2/c", "property": "relaxed structure and formation energy", "method": {"name": "r²SCAN", "program": "our DFT code", "known_error": "On alloys and other crystals with few anions or none in our tests, it missed measured formation enthalpies by 0.05 eV per atom and volumes by 1.5% on average. Its competing phases and elements may have used any of our builds. Put on one zero, their energies agreed within 0.13 meV per atom in nine of ten, but about one magnetic run in fifty ended in another state."}, "notes": ["A learned potential took the relaxation's first steps, and DFT finished it. No distortion of lower symmetry was looked for, except any that an order of spins or orbitals brings, so the crystal may be unstable against one.", "The values with spin–orbit coupling rest on a further run, with no atom moved. All the others leave it out. In our tests on six compounds, our DFT code and VASP differed by 0.01 eV per atom on average in the coupling's effect on the formation energy.", "The hull is built from a list of measured and predicted phases of these elements, in the same method. Most of those were relaxed by a learned potential and then loosely by DFT, which in a few left the potential's cell as it was.", "In our tests the cohesive energies of 22 transition metals missed by 0.4 eV per atom on average, and a compound carries its elements' errors in proportion.", "The states at the Fermi level are averaged over about 0.1 eV.", "A label such as W1 counts that element's sites, in the structure's order.", "The formation energy is relative to ω-Ti (lower in r²SCAN than its usual form), bcc W, fcc Al and graphite.", "Our list of phases has no other structure of this formula, so none was compared."], "structure": {"cell": {"a": 8.991, "b": 5.2, "c": 13.917, "beta": 102.45}, "sites": [["Ti", "8f", 0.053, 0.0834, 0.908], ["W", "8f", 0.1117, 0.4158, 0.0871], ["W", "8f", 0.2218, 0.4171, 0.4129], ["Al", "4e", 0, 0.5654, 0.25], ["Al", "8f", 0.1756, 0.092, 0.2501], ["C", "4c", 0.25, 0.25, 0], ["C", "8f", 0.082, 0.2455, 0.5]], "relaxed_in": "r²SCAN", "before_relaxation": {"source": "a calculated one from the Open Quantum Materials Database", "space_group": "C2/c", "cell": {"a": 9.062, "b": 5.239, "c": 13.917, "beta": 102.58}, "sites": [["Ti", "8f", 0.0527, 0.0834, 0.9081], ["W", "8f", 0.112, 0.4154, 0.087], ["W", "8f", 0.2218, 0.4171, 0.4129], ["Al", "4e", 0, 0.5687, 0.25], ["Al", "8f", 0.174, 0.0909, 0.2501], ["C", "4c", 0.25, 0.25, 0], ["C", "8f", 0.0822, 0.2462, 0.5]]}}, "values": {"formation_energy_eV_per_atom": -0.353, "energy_above_hull_meV_per_atom": 90, "cohesive_energy_eV_per_atom": 6.59, "band_gap_eV": 0.0, "states_at_fermi_level_per_eV_per_atom": 0.41, "unenhanced_sommerfeld_coefficient_mJ_per_K2_per_mol_of_atoms": 0.96, "density_g_per_cm3": 9.91, "volume_Å3_per_atom": 13.24, "magnetic_order": "none", "formation_energy_with_spin_orbit_eV_per_atom": -0.339, "band_gap_with_spin_orbit_eV": 0.0, "states_at_fermi_level_with_spin_orbit_per_eV_per_atom": 0.41, "dimensions_of_bonding": 3, "is_polar": false, "nearest_neighbours_Å": {"W–C": 2.09, "Ti–C": 2.12, "W–Al": 2.78}, "neighbours": {"Ti": "3 C (2 at 2.12 and 1 at 2.13 Å), 3 Al at 2.82 Å, 8 W at 2.98 to 3.01 Å and 1 Ti at 3.04 Å", "W1 and W2": "3 C at 2.09 to 2.12 Å, 3 Al at 2.78 to 2.79 Å, 5 W at 2.93 to 3.01 Å and 4 Ti at 2.98 to 3.01 Å", "Al1 and Al2": "4 W at 2.78 to 2.79 Å, 2 Ti at 2.82 Å and 6 Al at 2.92 to 3.16 Å [anticuboctahedron]", "C1 and C2": "4 W at 2.09 to 2.12 Å and 2 Ti at 2.12 to 2.13 Å [CW₄Ti₂ octahedron]"}, "lowest_mixture_of_other_formulas": [{"formula": "Ti2WC3", "space_group": "P6_3/mmc", "share_of_atoms": 0.5, "formation_energy_eV_per_atom": -0.743, "structure_is_from": "our own calculations"}, {"formula": "W3Al8", "space_group": "C2/m", "share_of_atoms": 0.262, "formation_energy_eV_per_atom": -0.2, "structure_is_by_analogy": true}, {"formula": "W3Al", "space_group": "Pm-3n", "share_of_atoms": 0.238, "formation_energy_eV_per_atom": -0.082, "structure_is_by_analogy": true}], "energy_above_that_mixture_meV_per_atom": 90}, "notes_on_the_results": {"notes": ["Through its 3 C, Ti shares edges with 1 Ti and 2 W, and corners with 1 Ti (Ti–C–Ti 180°) and 8 W. Through its 3 C, each W shares edges with 1 Ti and 2 W, and corners with 4 Ti and 5 W (W–C–W 91 to 180°). That count leaves out Al.", "No lower state came from starting with parallel or opposed spins."]}, "run_times": {"relaxation_and_ground_state": ["The learned potential PET-MAD, first guess at the structure, which DFT may not use (24 atoms): 16 s on 4 vCPUs (Intel Xeon).", "Our DFT code, r²SCAN single point, 11 runs: from 7 s (24 atoms, 96 k-points, light settings) to 29 s (24 atoms, 300 k-points) on 16 vCPUs, summing to 3.2 min.", "Our DFT code, r²SCAN relaxation (24 atoms, 120 k-points, 6 steps): 35 s on 16 vCPUs (Intel Xeon).", "Our DFT code, r²SCAN single point with band energies (24 atoms, 160 k-points, bands at 215 k-points): 29 s on 16 vCPUs (AMD EPYC).", "Our DFT code, r²SCAN single point with density of states (24 atoms, 72 k-points, 576-point k-mesh for the density of states): 17 s on 16 vCPUs (AMD EPYC).", "Our DFT code, r²SCAN+SOC single point with density of states (24 atoms, 72 k-points, 576-point k-mesh for the density of states): 2.4 min on 16 vCPUs (Intel Xeon).", "Together these used 1.9 vCPU-hours."]}}